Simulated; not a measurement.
{"formula": "Sr2SnBiN", "space_group": "P4/mmm", "property": "relaxed structure and formation energy", "method": {"name": "r²SCAN+rVV10", "program": "dft"}, "notes": ["A learned potential took the relaxation's first steps, and DFT finished it. No distortion of lower symmetry was looked for, except any that an order of spins or orbitals brings, so the crystal may be unstable against one.", "The values with spin–orbit coupling rest on a further run, with no atom moved. All the others leave it out.", "The hull is built from a list of measured and predicted phases of these elements, in the same method. Most of those were relaxed by a learned potential and then loosely by DFT, which in a few left the potential's cell as it was.", "Without spin–orbit coupling, which lowers free atoms of Tl, Pb, Bi and Po, the cohesive energy is too high.", "The states at the Fermi level are averaged over about 0.1 eV.", "Our list of phases has no other structure of this formula, so none was compared."], "values": {"formation_energy_eV_per_atom": -0.719, "energy_above_hull_meV_per_atom": 99, "cohesive_energy_eV_per_atom": 3.66, "band_gap_eV": 0.0, "states_at_fermi_level_per_eV_per_atom": 0.24, "unenhanced_sommerfeld_coefficient_mJ_per_K2_per_mol_of_atoms": 0.58, "density_g_per_cm3": 6.63, "volume_Å3_per_atom": 25.89, "magnetic_order": "none", "formation_energy_with_spin_orbit_eV_per_atom": -0.711, "band_gap_with_spin_orbit_eV": 0.0, "states_at_fermi_level_with_spin_orbit_per_eV_per_atom": 0.25, "dimensions_of_bonding": 3, "is_polar": false, "nearest_neighbours_Å": {"Sn–N": 2.32, "Sr–N": 2.64, "Sr–Bi": 3.51}, "neighbours": {"Sr": "2 N at 2.64 Å (180° apart), 4 Sn at 3.51 Å and 4 Bi at 3.51 Å", "Sn": "2 N at 2.32 Å (180° apart), 8 Sr at 3.51 Å and 4 Bi at 3.74 Å", "Bi": "8 Sr at 3.51 Å and 4 Sn at 3.74 Å [cuboctahedron]", "N": "2 Sn at 2.32 Å (180° apart) and 4 Sr at 2.64 Å [NSn₂Sr₄ octahedron]"}, "shortest_distances_of_other_pairs_Å": {"Sr–Sr": 3.74}, "lowest_mixture_of_other_formulas": [{"formula": "Sr3Sn4Bi", "space_group": "I4/mcm", "share_of_atoms": 0.337, "formation_energy_eV_per_atom": -0.726, "structure_is_from": "the Materials Project"}, {"formula": "Sr11Bi10", "space_group": "I4/mmm", "share_of_atoms": 0.332, "formation_energy_eV_per_atom": -1.06, "structure_is_from": "the Materials Project"}, {"formula": "SrN2", "space_group": "I4/mmm", "share_of_atoms": 0.205, "formation_energy_eV_per_atom": -0.73, "structure_is_from": "the Materials Project"}, {"formula": "SrSnN2", "space_group": "P2_12_12_1", "share_of_atoms": 0.126, "formation_energy_eV_per_atom": -0.571, "structure_is_from": "our own calculations"}], "energy_above_that_mixture_meV_per_atom": 99}, "structure": {"cell": {"a": 5.283, "c": 4.638}, "sites": [["Sr", "2e", 0, 0.5, 0.5], ["Sn", "1a", 0, 0, 0], ["Bi", "1c", 0.5, 0.5, 0], ["N", "1b", 0, 0, 0.5]], "relaxed_in": "r²SCAN+rVV10", "before_relaxation": {"source": "a calculated one from the Alexandria database", "space_group": "P4/mmm", "cell": {"a": 5.319, "c": 4.751}, "sites": [["Sr", "2e", 0, 0.5, 0.5], ["Sn", "1a", 0, 0, 0], ["Bi", "1c", 0.5, 0.5, 0], ["N", "1b", 0, 0, 0.5]]}}, "notes_on_the_results": {"notes": ["The formation energy is relative to fcc Sr (ferromagnetic in r²SCAN+rVV10, unlike the real metal; the moments lower that metal by about 8 meV per Sr atom), grey Sn, rhombohedral Bi and N₂ molecules.", "No lower state came from starting with parallel or opposed spins.", "Its electrons could fill whole bands, but these overlap the next by at least 1.13 eV."], "on_the_method": {"known_error": "On compounds with a large volume per atom in our tests, it missed measured formation enthalpies by 0.06 eV per atom and volumes by 1.7% on average. Its competing phases and elements may have used any of our builds. Put on one zero, their energies agreed within 0.13 meV per atom in nine of ten, but about one magnetic run in fifty ended in another state."}}, "run_times": {"relaxation_and_ground_state": ["The learned potential PET-MAD, first guess at the structure, which DFT may not use (5 atoms): 11 s on 4 vCPUs (AMD EPYC).", "r²SCAN+rVV10 single point, 9 runs: from 4 s (5 atoms, 250 k-points, light settings) to 15 s (10 atoms, 128 k-points, spin-polarised, light settings) on 4 vCPUs, summing to 89 s.", "r²SCAN+rVV10 single point (10 atoms, 128 k-points, spin-polarised, light settings): 10 s on 16 vCPUs (AMD EPYC).", "r²SCAN+rVV10 relaxation (5 atoms, 288 k-points, 4 steps): 13 s on 4 vCPUs (Intel Xeon).", "r²SCAN+rVV10 relaxation (5 atoms, 686 k-points, 4 steps): 10 s on 16 vCPUs (AMD EPYC).", "r²SCAN+rVV10 single point with band energies (5 atoms, 360 k-points, bands at 174 k-points): 10 s on 4 vCPUs (Intel Xeon).", "r²SCAN+rVV10 single point with density of states (5 atoms, 128 k-points, 1,024-point k-mesh for the density of states): 14 s on 4 vCPUs (AMD EPYC).", "r²SCAN+rVV10+SOC single point with density of states (5 atoms, 128 k-points, 1,024-point k-mesh for the density of states): 14 s on 16 vCPUs (AMD EPYC).", "Together these used 18 vCPU-minutes."]}}